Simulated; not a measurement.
{"formula": "SiAsPo3", "space_group": "R-3", "property": "relaxed structure and formation energy", "method": {"name": "r²SCAN+rVV10", "program": "our DFT code", "known_error": "On layered crystals in our tests, it missed measured formation enthalpies by 0.08 eV per atom and volumes by 1.9% on average."}, "notes": ["A learned potential took the relaxation's first steps, and DFT finished it. No distortion of lower symmetry was looked for, except any that an order of spins or orbitals brings, so the crystal may be unstable against one.", "The values with spin–orbit coupling rest on a further run, with no atom moved. All the others leave it out. In our tests on six compounds, our DFT code and VASP differed by 0.01 eV per atom on average in the coupling's effect on the formation energy.", "The hull is built from a list of measured and predicted phases of these elements, in the same method. Most of those were relaxed by a learned potential and then loosely by DFT, which in a few left the potential's cell as it was.", "Without spin–orbit coupling, which lowers free atoms of Tl, Pb, Bi and Po, the cohesive energy is too high.", "The density takes Po's mass number as 209.", "Our list of phases has no other structure of this formula, so none was compared.", "Nearly all the compounds of Po from which the hull is built are copies of like elements' compounds, so a missing competing phase is likelier than usual.", "Polonium has no stable isotope, so this crystal is radioactive."], "caution": "Some of these results are doubtful; see the notes after them.", "values": {"formation_energy_eV_per_atom": 0.072, "energy_above_hull_meV_per_atom": 131, "cohesive_energy_eV_per_atom": 2.97, "band_gap_eV": 0.0, "states_at_fermi_level_per_eV_per_atom": 0.001, "unenhanced_sommerfeld_coefficient_mJ_per_K2_per_mol_of_atoms": 0.001, "density_g_per_cm3": 7.65, "volume_Å3_per_atom": 31.69, "magnetic_order": "none", "formation_energy_with_spin_orbit_eV_per_atom": 0.124, "band_gap_with_spin_orbit_eV": 0.0, "states_at_fermi_level_with_spin_orbit_per_eV_per_atom": 0.0, "dimensions_of_bonding": 2, "is_polar": false, "nearest_neighbours_Å": {"Si–Si": 2.29, "Si–Po": 2.63, "As–Po": 2.99}, "neighbours": {"As": "6 Po (3 at 2.99 and 3 at 3.04 Å) [AsPo₆ octahedron, angles 84 to 99°]", "Si": "1 Si at 2.29 Å and 3 Po at 2.63 Å", "Po": "1 Si at 2.63 Å and 2 As at 2.99 and 3.04 Å"}, "lowest_mixture_of_other_formulas": [{"formula": "Po", "space_group": "P3_221", "share_of_atoms": 0.6, "formation_energy_eV_per_atom": -0.024, "lies_below_the_elements_reference": true, "structure_is_by_analogy": true}, {"formula": "SiAs", "space_group": "Cmc2_1", "share_of_atoms": 0.4, "formation_energy_eV_per_atom": -0.113, "structure_is_by_analogy": true}], "energy_above_that_mixture_meV_per_atom": 131}, "structure": {"cell": {"a": 7.189, "c": 21.236}, "sites": [["As", "6c", 0, 0, 0.1674], ["Si", "6c", 0, 0, 0.446], ["Po", "18f", -0.0026, 0.3494, 0.5897]], "relaxed_in": "r²SCAN+rVV10", "before_relaxation": {"source": "a guess, made by putting other elements into a known structure and scaling its cell", "space_group": "R-3", "cell": {"a": 7.39, "c": 22.768}, "sites": [["As", "6c", 0, 0, 0.1668], ["Si", "6c", 0, 0, 0.4482], ["Po", "18f", 0.0003, 0.3321, 0.5879]]}}, "notes_on_the_results": {"notes": ["The states at the Fermi level are averaged over about 0.1 eV. The mesh of k-points doesn't resolve so few, so they and the Sommerfeld coefficient are only rough.", "The strongest bonds, judged by their lengths, form layers, and the shortest contact between those is Po–Po at 4.03 Å.", "The formation energy is relative to diamond Si, grey As and simple cubic Po.", "No moments survive from a start with parallel spins.", "It has no gap, as the valence and conduction bands overlap, by at least 0.07 eV.", "With spin–orbit coupling any gap is at most 0.04 eV.", "Its bands, in r²SCAN+rVV10, touch or overlap only slightly, and that functional can close a real gap."]}, "run_times": {"relaxation_and_ground_state": ["The learned potential PET-MAD, first guess at the structure, which DFT may not use (10 atoms): 9 s on 4 vCPUs (AMD EPYC).", "Our DFT code, r²SCAN+rVV10 single point, 2 runs (10 atoms): 23 s (100 k-points, light settings) and 71 s (32 k-points, spin-polarised) on 4 vCPUs (Intel Xeon).", "Our DFT code, r²SCAN+rVV10 single point (10 atoms, 100 k-points, spin-polarised, light settings): 14 s on 16 vCPUs (Intel Xeon).", "Our DFT code, r²SCAN+rVV10 relaxation, 3 runs (10 atoms): from 33 s (320 k-points, 2 steps) to 3.8 min (4×4×4 k-mesh, 26 steps) on 16 vCPUs (Intel Xeon), summing to 6.3 min.", "Our DFT code, r²SCAN+rVV10 single point with band energies, 3 runs (10 atoms, 81 k-points): from 16 s (bands at 38 k-points) to 20 s (bands at 90 k-points) on 16 vCPUs (Intel Xeon), summing to 54 s.", "Our DFT code, r²SCAN+rVV10 single point with density of states (10 atoms, 4×4×4 k-mesh, 8×8×8 k-mesh for the density of states): 21 s on 16 vCPUs (Intel Xeon).", "Our DFT code, r²SCAN+rVV10+SOC single point with density of states (10 atoms, 4×4×4 k-mesh, 8×8×8 k-mesh for the density of states): 4.6 min on 16 vCPUs (Intel Xeon).", "Our DFT code, r²SCAN+rVV10+SOC single point with band energies (10 atoms, 4×4×4 k-mesh, bands at 9 k-points): 63 s on 16 vCPUs (Intel Xeon).", "Together these used 3.7 vCPU-hours."]}}